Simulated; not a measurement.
{"formula": "Nb3Te", "space_group": "Pm-3n", "property": "core-level binding energy in X-ray photoemission", "of": {"line": "Nb 3d5/2"}, "method": {"name": "HSE06 without the valence electrons' spin–orbit coupling, with a core electron lifted to the Fermi level on one atom in a supercell of 32 atoms, and the valence electrons relaxed (ΔSCF)", "program": "dft", "known_error": "In our tests without moments, this calculation in HSE06 put 15 measured lines of elements past Ti too low by 0.4 to 2.8 eV, so only differences between one element's crystals should be set against measurements."}, "notes": ["The energies are the calculation's own, with no measured line to set their scale. In the supercell, the DFT code's search for a lower state of the electrons was off. Satellites, vibrations and surfaces are left out.", "The remaining notes are on the crystal's structure and ground state.", "The measured crystal that matches it was made under high pressure, and may be only metastable at normal pressure."], "structure": {"cell": {"a": 5.269}, "sites": [["Nb", "6c", 0.25, 0, 0.5], ["Te", "2a", 0, 0, 0]], "relaxed_in": "r²SCAN", "starting_structure": "a measured one from the Crystallography Open Database"}, "values": {"binding_energy_from_the_fermi_level_eV": 201.84, "counted_from": "the Fermi level"}, "ground_state": {"method": "r²SCAN", "program": "dft", "energy_above_hull_meV_per_atom": 29, "magnetic_order": "none"}, "notes_on_the_results": {"notes": ["The same calculation in plain r²SCAN gives 203.25 eV. Part of that difference is the core's own, and alike in all of the element's crystals."]}, "run_times": {"this_property": ["HSE06 single point (8 atoms, 256 k-points): 66 s on 16 vCPUs (Intel Xeon).", "HSE06 ΔSCF core-level binding energy from a ground state and a spin-polarised core-hole run (32 atoms, 4×4×4 k-mesh): 42 min on 32 vCPUs (Intel Xeon).", "r²SCAN single point (8 atoms, 256 k-points): 5 s on 4 vCPUs (AMD EPYC).", "r²SCAN ΔSCF core-level binding energy from a ground state and a spin-polarised core-hole run (32 atoms, 4×4×4 k-mesh): 65 s on 16 vCPUs (AMD EPYC).", "Together these used 23 vCPU-hours."]}}